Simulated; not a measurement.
{"series": "A molecule breaks one of a surface atom's bonds (the proton's relay: none; the surface: Si(100)-(2×1), with one Cl on each dimer atom; the site: 1; the bond: to *Si (a back bond); the atom's end groups: Cl; the atom's bonds to the solid: 3)", "what_changes": "the etchant", "about": "These values are gathered from the members' own records, and the series may have further members that aren't given here. A pair of members is compared in the methods that have both. The methods disagree on it if two put it in opposite orders, each by more than any stated margin, and it's otherwise too close to tell if one is within that margin. Signs are counted likewise. A percentage is null where the mean size is within the margin. Agreement between methods doesn't show that they're right.", "quantities": [{"quantity": "the adsorption energy, in eV", "methods_and_checks": ["Plane-wave PAW DFT on slabs in VASP 6.6.1, with no zero-point terms. A learned potential proposed the structures, r²SCAN+rVV10 converged them, and any other method is a single point on those. Where 17 saddles from the same search were set against experiments, mostly for small molecules on silicon and metals, r²SCAN+rVV10's energy from the gas was off by 0.38 eV on average (70% of their mean size), and too low in 16. Against seven measured activation energies of eliminations from silanes, halodisilanes and germanes in the gas, r²SCAN+rVV10 with zero-point terms was off by 0.18 eV on average (8%), and missed our mark on the changes between like reactions (0.28 eV off, or about 100% of their mean size). On those molecules ωB97M-V (7%) and CCSD(T) (5%) met our marks. The highest step of one atom's removal didn't predict the measured activation energies of eight whole etches of Si and SiO₂, and missed our mark. Three of those, all by halogens or their atoms, had a stage for which no path to a stable product was found, and the other five were off by 0.8 eV on average (about 80%). These checks, and any counts of repeated searches, are from calculations in our DFT code, another code. The quickest 26 of 28 steps that were searched afresh in both codes had the same sort of outcome, though in one a search found only a part of the path. Their r²SCAN+rVV10 barriers and other energies differed by a mean 0.018 eV (under 2%), and by at most 0.05 eV but for two reaction energies (0.13 and 0.28 eV), whose searches probably found different products. The other 2 weren't compared. RPBE has no dispersion term, so can put a state that dispersion binds, as it does a large adsorbed molecule, far too high. The methods' agreement is therefore also counted without it."], "members": [{"member": "FNO", "note": "Its own record lists a doubt. A search for the etchant's first reaction there has a record of its own.", "r²SCAN+rVV10": -0.21, "HSE06-D3(BJ)": 0.05, "rev-vdW-DF2": -0.17, "RPBE": 0.59}, {"member": "NF₃", "note": "Its own record lists a doubt. A search for the etchant's first reaction there has a record of its own.", "r²SCAN+rVV10": -0.17, "HSE06-D3(BJ)": -0.11, "rev-vdW-DF2": -0.14, "RPBE": 0.09}], "agreement": {"margin": 0.03, "all methods but RPBE": {"on_each_member's_sign": {"agree": 1, "disagree": 1}, "on_each_pair's_order": {"agree": 0, "disagree": 1}}, "all methods": {"on_each_member's_sign": {"agree": 0, "disagree": 2}, "on_each_pair's_order": {"agree": 0, "disagree": 1}}, "HSE06-D3(BJ) against r²SCAN+rVV10": {"on_each_member's_sign": {"agree": 1, "disagree": 1}, "on_each_pair's_order": {"agree": 0, "disagree": 1}, "mean_difference": 0.16, "mean_absolute_difference_as_percent_of_the_mean_size": 84.2, "mean_absolute_difference_in_changes_between_members_as_percent_of_their_mean_size": 500.0}, "rev-vdW-DF2 against r²SCAN+rVV10": {"on_each_member's_sign": {"agree": 2, "disagree": 0}, "on_each_pair's_order": {"agree": 0, "disagree": 0, "too_close_to_tell": 1}, "mean_difference": 0.035, "mean_absolute_difference_as_percent_of_the_mean_size": 18.4, "mean_absolute_difference_in_changes_between_members_as_percent_of_their_mean_size": 25.0}, "RPBE against r²SCAN+rVV10": {"on_each_member's_sign": {"agree": 0, "disagree": 2}, "on_each_pair's_order": {"agree": 0, "disagree": 1}, "mean_difference": 0.53, "mean_absolute_difference_as_percent_of_the_mean_size": 278.9, "mean_absolute_difference_in_changes_between_members_as_percent_of_their_mean_size": 1350.0}}}]}